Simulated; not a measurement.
{"material": "amorphous SrTiO₃", "defect": "Cl in place of O", "method": "These results are calculated by density functional theory, in the hybrid HSE06 unless a key names another functional. The film is modelled by 6 periodic cells, with no surface, which were chosen from 8 for a low energy and a wide gap. First the learned potential PET-MAD-S 1.6 quenched them from the melt at about 60 K/ps, with springs to keep hot anions from pairing. r²SCAN then aged each by keeping whichever of over 100 local disturbances lowered it, and r²SCAN+rVV10 relaxed it to zero stress. Plain r²SCAN then relaxed its atoms once more. Each site is a random O atom of a cell. The film only relaxes about the defect, and isn't melted or annealed with it, so an impurity that was there during growth may be bonded otherwise. Our plane-wave PAW DFT code relaxed each charge at fixed volume and spin, first in r²SCAN (500 eV) from distorted starts and from the neighbouring charges' structures, and then in HSE06 (450 eV) from the best of those, at Γ. Spin–orbit coupling and zero-point motion are left out. Charged cells have Kumagai and Oba's correction, and vertical levels that of Gake et al., both in our own code, with the film's dielectric constants from perturbation theory in r²SCAN, at Γ in one to three of its cells.", "known_error": "In our tests, mostly on vacancies, H and main-group guests in oxides and nitrides, a site's thermodynamic level in HSE06 moved by 0.05 eV in VASP at the same structures (root mean square), by 0.2 in a cell four times as large, and by 0.2 with 60% more starts, which moved a mean of six sites by 0.1. Most hardly moved, and a few by 1 eV or more. Those starts moved HSE06's vertical levels by 0.4 eV, and formation energies in both HSE06 and r²SCAN by 0.2, apart from two sites in Si₃N₄. Where we compared them, HSE06's gaps of such cells lay from about 1.5 eV under measured ones (SiO₂ and AlN) to about 1 over (Nb₂O₅), so whether a level near an edge is in a real film's gap isn't settled.", "check_against_measurements": "In HSE06, eleven vertical levels in amorphous oxides were 0.9 eV from measured absorption, photoemission and detrapping energies (root mean square), which misses our bar of 0.6, though an absorption also has the attraction that these leave out. The error in a change was 1.2 eV, against 2.1 for predicting none. HSE06's thermodynamic levels in two silicate glasses failed against redox potentials in melts: under 80% of pairs were in order, and changes were worse than predicting none. A melt compensates each charge and these cells don't, and the errors follow the defect's charge, by about 1 eV for each unit.", "definitions": "A level is the Fermi level at which two relaxed charges are equal in energy, whatever barrier lies between them. A vertical level keeps the atoms of its first charge, and has no attraction between electron and hole. Each method's edges are its own highest filled and lowest empty levels of the same cell with nothing added. They can be tail states, and they and the film's own traps can lie on the miscoordinated atoms that a fast quench leaves. U is the level at which a charge gains an electron less that at which it loses one. It is given only at sites where every carrier is on or beside the defect, so its mean needn't be the difference of the mean levels. A carrier counts as spread if under about half of it lies in a sphere of 15 atoms' volume. So small a cell can't hold a shallow, hydrogen-like state. A state with no unpaired electron is spin-restricted. Each method has its own state of each charge, which is the lowest that it found, except that one with a spread carrier has to be 0.7 eV lower to count, and one with a carrier trapped elsewhere 0.5 eV. Charges that weren't tried can be lower, as the film itself can trap further carriers. A bond is any contact within 0.45 Å of the covalent radii's sum that no third atom bridges at over 80°. Formation energies have the Fermi level at the method's own valence edge, and exchange atoms with Cl₂ molecules and O₂ molecules. They leave out what the glass itself gained, where undoing the defect shows a gain. An atom's spin or share is that in its Voronoi cell.", "charges_tried": ["+1", "0", "−1"], "site": "1 of 6", "place_angstrom": [1.12, 10.56, 0.79], "bonds_of_the_O_that_was_there_in_r2scan": "Ti at 1.80, Sr at 2.44, Sr at 2.45, Sr at 2.77 Å", "the_host_cells_atoms_by_number_of_bonds_in_r2scan": {"O": {"2": 1, "3": 10, "4": 48, "5": 4}, "Sr": {"5": 1, "6": 8, "7": 9, "8": 2, "9": 1}, "Ti": {"4": 3, "5": 17, "6": 1}}, "structure_before_relaxing_made_from_the_r2scan_host": {"lattice_angstrom": [[11.994, 0.197, -0.07], [0.201, 11.336, -0.005], [-0.07, -0.004, 11.372]], "positions_angstrom": {"O1": [6.09, 8.3, 1.31], "O2": [8.15, 10.13, 2.03], "O3": [11.66, 6.28, 7.57], "O4": [7.98, 3.08, 9.49], "O5": [3.28, 1.08, 1.84], "O6": [11.63, 4.36, 5.38], "O7": [2.01, 10.99, 9.02], "O8": [2.81, 3.85, 11.35], "O9": [4.29, 8.59, 3.77], "O10": [4.57, 6.21, 6.35], "O11": [7.09, 2.88, 3.78], "O12": [4.93, 10.62, 11.41], "O13": [2.31, 11.49, 6.18], "O14": [8.12, 6.04, 11.34], "O15": [10.09, 4.33, 10.76], "O16": [11.24, 0.11, 7.97], "O17": [6.34, 3.1, 7.26], "O18": [0.9, 2.16, 8.48], "O19": [9.25, 8.57, 6.23], "O20": [9.56, 2.93, 4.23], "O21": [7.79, 4.93, 5.82], "O22": [4.37, 6.12, -0.12], "O23": [10.22, 0.07, 12.96], "O24": [8.97, 10.88, 7.54], "O25": [0.01, 1.77, 0.14], "O26": [7.5, 10.69, 4.61], "O27": [1.39, 10.62, 3.68], "O28": [10.06, -0.73, 5.0], "O29": [4.81, 1.34, 4.69], "O30": [5.45, 10.7, 2.8], "O31": [4.74, 3.23, 2.61], "O32": [8.25, 8.43, 8.92], "O33": [5.12, 7.76, 8.53], "O34": [9.58, 11.14, 10.25], "O35": [4.48, 2.45, 9.77], "O36": [12.39, 13.31, 2.86], "O37": [6.13, 3.93, 0.17], "O38": [0.68, 5.22, 2.01], "O39": [6.35, 1.45, 1.65], "O40": [8.4, 3.33, 1.28], "O41": [7.12, 8.16, 4.42], "O42": [5.22, 9.85, 6.03], "O43": [9.83, 8.31, 3.54], "O44": [2.27, 2.15, 4.55], "O45": [6.62, 10.97, 8.75], "O46": [-0.22, 1.33, 5.84], "O47": [4.57, 4.8, 8.81], "O48": [4.4, 1.14, 7.47], "O49": [8.0, 5.59, 8.46], "O50": [9.63, 3.23, 7.26], "O51": [2.21, 7.55, 1.83], "O52": [7.51, 9.99, 11.02], "O53": [2.61, 8.08, 7.53], "O54": [3.04, 5.38, 3.61], "O55": [10.24, 8.73, 0.45], "O56": [9.45, 5.47, 3.42], "O57": [0.33, 7.6, 9.86], "O58": [11.9, 8.99, 7.14], "O59": [0.78, 7.37, 4.32], "O60": [3.47, 3.27, 6.62], "O61": [6.75, 5.18, 2.92], "O62": [2.16, 5.92, 8.65], "Sr63": [9.96, 6.74, 9.65], "Sr64": [6.41, 1.33, 10.59], "Sr65": [4.73, 6.64, 2.34], "Sr66": [5.03, 4.28, 4.93], "Sr67": [2.3, 3.32, 2.38], "Sr68": [2.48, 8.97, 5.35], "Sr69": [6.99, 7.32, 6.85], "Sr70": [1.75, 6.1, 11.19], "Sr71": [6.67, 0.59, 6.54], "Sr72": [11.78, 9.18, 2.56], "Sr73": [-0.04, 9.91, 10.06], "Sr74": [8.47, 0.95, 3.17], "Sr75": [4.3, 10.08, 8.4], "Sr76": [3.23, 9.9, 1.84], "Sr77": [10.38, 2.11, 9.43], "Sr78": [2.38, 1.46, 10.65], "Sr79": [1.27, 4.2, 7.23], "Sr80": [10.74, 3.95, 1.96], "Sr81": [6.41, 7.42, 10.43], "Sr82": [8.27, 7.2, 2.15], "Sr83": [10.73, 6.7, 5.3], "Ti84": [4.41, 4.39, 10.7], "Ti85": [0.86, 7.32, 8.16], "Ti86": [8.32, 4.26, 11.03], "Ti87": [5.77, 9.5, 4.38], "Ti88": [11.96, 0.8, 1.38], "Ti89": [1.63, 6.36, 3.08], "Ti90": [0.91, 0.54, 7.72], "Ti91": [4.81, 1.26, 2.72], "Ti92": [3.47, 1.47, 5.9], "Ti93": [6.34, 10.05, 1.13], "Ti94": [9.3, 10.22, 0.55], "Ti95": [7.97, 4.0, 7.76], "Ti96": [8.2, 10.2, 9.12], "Ti97": [0.95, 0.9, 4.45], "Ti98": [10.62, 2.98, 5.68], "Ti99": [3.86, 6.63, 7.9], "Ti100": [8.18, 4.41, 4.14], "Ti101": [8.75, 9.27, 4.61], "Ti102": [10.47, 10.13, 6.71], "Ti103": [6.5, 3.46, 2.02], "Ti104": [4.69, 3.03, 8.06], "Cl105": [1.12, 10.56, 0.79]}}, "gap_in_hse06_ev": 4.8, "gap_in_r2scan_ev": 3.48, "levels": [{"charges": "+1/0", "above_valence_edge_in_hse06_ev": 3.84, "below_conduction_edge_in_hse06_ev": 0.96, "above_valence_edge_in_r2scan_ev": 3.16, "notes_on_hse06": ["Here a carrier lies mainly on the film's atoms beyond the defect's first neighbours at charge 0, in a trap that the film has anyway or that the defect made."]}, {"charges": "0/−1", "above_valence_edge_in_hse06_ev": 4.18, "below_conduction_edge_in_hse06_ev": 0.62, "above_valence_edge_in_r2scan_ev": 3.51, "notes_on_hse06": ["Here a carrier lies mainly on the film's atoms beyond the defect's first neighbours at charge 0 and −1, in a trap that the film has anyway or that the defect made."]}], "states_in_hse06": [{"charge": "+1", "unpaired_electrons": 0, "lowest_of_the_charges_tried_at_fermi_levels": "below 3.84 eV", "formation_energy_in_hse06_ev": -1.68, "formation_energy_in_r2scan_ev": -0.89, "correction_included_in_hse06_ev": 0.15, "bonds_of_the_added_Cl": "Sr at 2.78, Sr at 2.83, Sr at 2.96, Sr at 3.27 Å", "other_minima": [{"uncorrected_energy_over_this_in_hse06_ev": 0.1, "unpaired_electrons": 0}, {"uncorrected_energy_over_this_in_hse06_ev": 1.04, "unpaired_electrons": 0}], "unpaired_electrons_tried_in_either_method": [0], "starts": {"HSE06": 3, "r²SCAN": 10}, "largest_force_ev_per_angstrom": 0.037, "relaxed_positions_of_atoms_that_moved_over_0.15_angstrom": {"O1": [6.29, 8.4, 0.95], "O2": [9.04, 10.08, 2.22], "O3": [11.71, 6.05, 7.57], "O4": [8.43, 3.37, 9.62], "O6": [11.71, 4.23, 5.17], "O7": [1.98, 11.64, 8.67], "O8": [2.7, 3.74, 11.29], "O9": [4.34, 8.77, 3.69], "O10": [3.93, 6.35, 6.4], "O11": [7.07, 3.17, 3.91], "O12": [5.01, 10.83, 11.25], "O13": [2.3, 11.45, 5.82], "O14": [8.63, 6.14, 11.28], "O15": [10.56, 4.02, 11.27], "O16": [11.36, -0.11, 7.59], "O17": [6.53, 2.8, 7.77], "O18": [0.1, 2.41, 7.57], "O19": [9.01, 8.43, 6.2], "O20": [9.58, 2.6, 4.59], "O21": [7.13, 4.88, 6.14], "O22": [4.16, 6.09, -0.27], "O23": [9.97, 1.11, 12.74], "O25": [0.52, 0.94, -0.04], "O27": [1.16, 10.9, 2.97], "O28": [10.2, -1.15, 5.0], "O29": [4.86, 1.0, 4.61], "O30": [5.71, 10.7, 2.6], "O31": [4.73, 3.19, 2.77], "O32": [8.07, 8.63, 9.34], "O34": [9.92, 11.05, 10.14], "O36": [12.5, 13.48, 2.63], "O37": [5.89, 4.0, 0.16], "O38": [0.58, 5.22, 2.24], "O39": [6.42, 1.66, 1.66], "O40": [8.3, 3.73, 1.43], "O41": [7.06, 8.17, 4.24], "O42": [5.4, 9.63, 6.06], "O43": [9.77, 7.91, 3.59], "O45": [6.71, 11.16, 8.92], "O46": [-0.24, 1.13, 5.4], "O49": [7.81, 5.82, 8.48], "O50": [9.36, 3.72, 6.85], "O51": [1.96, 7.68, 2.07], "O52": [7.8, 10.82, 11.34], "O53": [2.34, 8.08, 7.81], "O54": [3.09, 5.53, 3.5], "O55": [11.49, 10.27, 0.89], "O56": [9.09, 5.25, 3.99], "O57": [0.09, 7.43, 10.01], "O58": [11.35, 8.66, 7.63], "O59": [0.82, 7.26, 4.66], "O60": [3.69, 3.22, 6.45], "O61": [6.2, 5.42, 2.59], "O62": [2.07, 5.81, 8.84], "Sr63": [9.82, 7.01, 9.23], "Sr64": [6.6, 1.72, 10.56], "Sr65": [4.5, 6.97, 2.0], "Sr66": [4.97, 4.65, 4.8], "Sr68": [2.87, 8.52, 5.55], "Sr69": [6.77, 7.44, 6.77], "Sr70": [1.51, 6.07, 11.34], "Sr71": [6.71, 0.45, 6.62], "Sr72": [11.68, 9.13, 3.03], "Sr73": [0.21, 9.96, 9.85], "Sr74": [8.3, 1.05, 3.23], "Sr75": [4.46, 10.13, 8.63], "Sr76": [3.23, 9.99, 1.98], "Sr77": [10.69, 2.16, 9.65], "Sr78": [2.79, 1.22, 10.79], "Sr79": [1.55, 4.38, 6.86], "Sr80": [10.67, 3.94, 2.52], "Sr81": [6.43, 6.95, 10.34], "Sr82": [8.11, 6.88, 2.27], "Sr83": [10.67, 6.58, 5.46], "Ti84": [4.23, 4.37, 10.6], "Ti85": [0.75, 7.13, 8.37], "Ti86": [8.84, 4.36, 11.19], "Ti89": [1.55, 6.38, 3.23], "Ti90": [0.78, 0.65, 7.27], "Ti92": [3.56, 1.41, 5.76], "Ti93": [6.35, 10.19, 0.89], "Ti94": [9.69, 10.81, 0.72], "Ti95": [7.85, 4.2, 7.84], "Ti96": [8.26, 10.37, 9.34], "Ti97": [1.05, 1.01, 4.18], "Ti98": [10.87, 2.93, 5.91], "Ti99": [3.68, 6.64, 8.12], "Ti100": [8.3, 4.01, 4.91], "Ti101": [8.8, 9.14, 4.5], "Ti102": [10.33, 9.9, 6.79], "Ti103": [6.42, 3.76, 1.99], "Cl105": [2.8, 9.06, -0.61]}}, {"charge": "0", "unpaired_electrons": 1, "carriers": "some trapped elsewhere in the film", "lowest_of_the_charges_tried_at_fermi_levels": "above 3.84 eV and below 4.18 eV", "formation_energy_in_hse06_ev": 2.15, "formation_energy_in_r2scan_ev": 2.27, "bonds_of_the_added_Cl": "Sr at 2.79, Sr at 2.85, Sr at 2.97, Sr at 3.21 Å", "atoms_with_most_spin": [{"atom": "Ti88", "spin": 0.77, "from_the_added_atom_angstrom": 4.4, "bonds": "O at 1.78, O at 1.99, O at 2.02, O at 2.06, O at 2.15 Å"}], "other_minima": [{"uncorrected_energy_over_this_in_hse06_ev": 0.07, "unpaired_electrons": 1}, {"uncorrected_energy_over_this_in_hse06_ev": 0.64, "unpaired_electrons": 1}], "unpaired_electrons_tried_in_either_method": [1], "starts": {"HSE06": 7, "r²SCAN": 20}, "largest_force_ev_per_angstrom": 0.037, "relaxed_positions_of_atoms_that_moved_over_0.15_angstrom": {"O1": [6.26, 8.38, 0.94], "O2": [9.08, 10.1, 2.31], "O3": [11.7, 6.02, 7.58], "O4": [8.37, 3.4, 9.63], "O6": [11.7, 4.22, 5.2], "O7": [2.0, 11.61, 8.65], "O8": [2.68, 3.77, 11.28], "O9": [4.3, 8.8, 3.69], "O10": [3.94, 6.38, 6.38], "O11": [7.05, 3.18, 3.92], "O12": [4.99, 10.82, 11.21], "O13": [2.32, 11.44, 5.86], "O14": [8.57, 6.16, 11.27], "O15": [10.51, 4.08, 11.26], "O16": [11.38, -0.18, 7.57], "O17": [6.52, 2.81, 7.74], "O18": [0.06, 2.38, 7.61], "O19": [8.97, 8.46, 6.14], "O20": [9.56, 2.59, 4.61], "O21": [7.12, 4.89, 6.13], "O22": [4.16, 6.09, -0.26], "O23": [9.88, 1.15, 12.74], "O25": [0.49, 0.95, -0.15], "O27": [1.17, 10.86, 3.05], "O28": [10.19, -1.15, 4.97], "O29": [4.84, 0.95, 4.6], "O30": [5.69, 10.7, 2.56], "O31": [4.7, 3.18, 2.78], "O32": [8.09, 8.63, 9.34], "O34": [9.87, 11.13, 10.14], "O36": [12.52, 13.52, 2.67], "O37": [5.87, 4.0, 0.17], "O38": [0.56, 5.22, 2.24], "O39": [6.39, 1.67, 1.67], "O40": [8.27, 3.78, 1.45], "O41": [7.03, 8.19, 4.18], "O42": [5.39, 9.63, 6.06], "O43": [9.75, 7.89, 3.57], "O45": [6.72, 11.17, 8.93], "O46": [-0.23, 1.13, 5.43], "O49": [7.8, 5.85, 8.46], "O50": [9.33, 3.72, 6.86], "O51": [1.95, 7.67, 2.07], "O52": [7.78, 10.76, 11.37], "O53": [2.31, 8.07, 7.78], "O54": [3.07, 5.52, 3.5], "O55": [11.43, 10.16, 0.83], "O56": [9.09, 5.24, 3.99], "O57": [0.07, 7.43, 9.99], "O58": [11.31, 8.6, 7.57], "O59": [0.8, 7.26, 4.66], "O60": [3.66, 3.21, 6.46], "O61": [6.16, 5.42, 2.62], "O62": [2.06, 5.82, 8.83], "Sr63": [9.81, 6.99, 9.25], "Sr64": [6.59, 1.71, 10.58], "Sr65": [4.48, 6.98, 2.02], "Sr66": [4.94, 4.63, 4.81], "Sr68": [2.83, 8.59, 5.54], "Sr69": [6.76, 7.46, 6.73], "Sr70": [1.52, 6.1, 11.34], "Sr71": [6.72, 0.45, 6.62], "Sr72": [11.65, 9.13, 2.99], "Sr73": [0.18, 9.98, 9.88], "Sr74": [8.29, 1.06, 3.21], "Sr75": [4.44, 10.16, 8.63], "Sr76": [3.17, 9.99, 1.96], "Sr77": [10.66, 2.16, 9.7], "Sr78": [2.74, 1.24, 10.77], "Sr79": [1.51, 4.34, 6.92], "Sr80": [10.65, 3.89, 2.5], "Sr81": [6.41, 6.97, 10.32], "Sr82": [8.09, 6.85, 2.27], "Sr83": [10.65, 6.59, 5.46], "Ti84": [4.22, 4.38, 10.59], "Ti85": [0.72, 7.13, 8.35], "Ti86": [8.79, 4.38, 11.2], "Ti87": [5.86, 9.6, 4.31], "Ti89": [1.52, 6.37, 3.23], "Ti90": [0.77, 0.63, 7.27], "Ti92": [3.54, 1.38, 5.75], "Ti93": [6.31, 10.17, 0.87], "Ti94": [9.7, 10.82, 0.76], "Ti95": [7.83, 4.21, 7.84], "Ti96": [8.27, 10.38, 9.35], "Ti97": [1.02, 1.03, 4.14], "Ti98": [10.86, 2.91, 5.92], "Ti99": [3.66, 6.66, 8.09], "Ti100": [8.28, 4.01, 4.92], "Ti101": [8.8, 9.18, 4.41], "Ti102": [10.29, 9.87, 6.76], "Ti103": [6.38, 3.76, 2.0], "Cl105": [2.78, 9.02, -0.62]}}, {"charge": "−1", "unpaired_electrons": 2, "carriers": "some trapped elsewhere in the film", "lowest_of_the_charges_tried_at_fermi_levels": "above 4.18 eV", "formation_energy_in_hse06_ev": 6.33, "formation_energy_in_r2scan_ev": 5.78, "correction_included_in_hse06_ev": 0.1, "bonds_of_the_added_Cl": "Sr at 2.79, Sr at 2.85, Sr at 2.96, Sr at 3.23 Å", "atoms_with_most_spin": [{"atom": "Ti95", "spin": 0.88, "from_the_added_atom_angstrom": 7.5, "bonds": "O at 1.80, O at 1.99, O at 2.00, O at 2.10, O at 2.17 Å"}, {"atom": "Ti88", "spin": 0.77, "from_the_added_atom_angstrom": 4.4, "bonds": "O at 1.78, O at 1.99, O at 2.01, O at 2.06, O at 2.15 Å"}], "other_minima": [{"uncorrected_energy_over_this_in_hse06_ev": 0.16, "unpaired_electrons": 2, "carriers": "some away from the defect"}, {"uncorrected_energy_over_this_in_hse06_ev": 0.47, "unpaired_electrons": 2}, {"uncorrected_energy_over_this_in_hse06_ev": 0.67, "unpaired_electrons": 0}, {"uncorrected_energy_over_this_in_hse06_ev": 1.05, "unpaired_electrons": 0}], "unpaired_electrons_tried_in_either_method": [0, 2], "starts": {"HSE06": 5, "r²SCAN": 30}, "largest_force_ev_per_angstrom": 0.036, "relaxed_positions_of_atoms_that_moved_over_0.15_angstrom": {"O1": [6.26, 8.38, 0.94], "O2": [9.1, 10.11, 2.33], "O3": [11.7, 6.02, 7.57], "O4": [8.38, 3.36, 9.74], "O6": [11.73, 4.25, 5.16], "O7": [1.98, 11.62, 8.64], "O8": [2.69, 3.76, 11.29], "O9": [4.3, 8.79, 3.69], "O10": [3.91, 6.36, 6.39], "O11": [7.06, 3.15, 3.93], "O12": [4.98, 10.81, 11.21], "O13": [2.31, 11.43, 5.86], "O14": [8.58, 6.15, 11.3], "O15": [10.55, 4.08, 11.28], "O16": [11.35, -0.16, 7.57], "O17": [6.49, 2.76, 7.68], "O18": [0.06, 2.39, 7.58], "O19": [8.97, 8.48, 6.13], "O20": [9.61, 2.61, 4.49], "O21": [7.11, 5.0, 6.0], "O22": [4.16, 6.09, -0.26], "O23": [9.9, 1.15, 12.74], "O25": [0.49, 0.96, -0.16], "O27": [1.18, 10.86, 3.04], "O28": [10.19, -1.14, 4.98], "O29": [4.83, 0.92, 4.6], "O30": [5.68, 10.69, 2.56], "O31": [4.7, 3.17, 2.81], "O32": [8.13, 8.66, 9.43], "O34": [9.88, 11.16, 10.15], "O36": [12.54, 13.51, 2.66], "O37": [5.85, 3.99, 0.21], "O38": [0.58, 5.23, 2.23], "O39": [6.38, 1.66, 1.67], "O40": [8.27, 3.75, 1.48], "O41": [7.04, 8.21, 4.16], "O42": [5.39, 9.63, 6.06], "O43": [9.76, 7.9, 3.57], "O45": [6.71, 11.17, 8.94], "O46": [-0.24, 1.12, 5.41], "O49": [7.8, 5.96, 8.46], "O50": [9.33, 3.73, 6.72], "O51": [1.97, 7.67, 2.06], "O52": [7.78, 10.79, 11.39], "O53": [2.31, 8.07, 7.79], "O54": [3.08, 5.53, 3.51], "O55": [11.44, 10.16, 0.83], "O56": [9.12, 5.25, 3.95], "O57": [0.08, 7.43, 10.0], "O58": [11.31, 8.61, 7.58], "O59": [0.81, 7.27, 4.65], "O60": [3.67, 3.19, 6.46], "O61": [6.17, 5.41, 2.63], "O62": [2.06, 5.81, 8.83], "Sr63": [9.8, 6.98, 9.27], "Sr64": [6.61, 1.73, 10.59], "Sr65": [4.5, 6.97, 2.02], "Sr66": [4.96, 4.62, 4.83], "Sr68": [2.84, 8.58, 5.55], "Sr69": [6.77, 7.43, 6.71], "Sr70": [1.52, 6.08, 11.34], "Sr71": [6.71, 0.45, 6.63], "Sr72": [11.66, 9.14, 2.99], "Sr73": [0.17, 9.99, 9.86], "Sr74": [8.3, 1.08, 3.2], "Sr75": [4.44, 10.15, 8.64], "Sr76": [3.18, 9.99, 1.96], "Sr77": [10.66, 2.19, 9.68], "Sr78": [2.75, 1.24, 10.75], "Sr79": [1.51, 4.34, 6.89], "Sr80": [10.68, 3.89, 2.51], "Sr81": [6.43, 6.96, 10.3], "Sr82": [8.1, 6.84, 2.28], "Sr83": [10.63, 6.58, 5.46], "Ti84": [4.23, 4.37, 10.6], "Ti85": [0.72, 7.12, 8.35], "Ti86": [8.82, 4.36, 11.23], "Ti87": [5.86, 9.61, 4.31], "Ti89": [1.54, 6.38, 3.23], "Ti90": [0.74, 0.65, 7.26], "Ti92": [3.53, 1.37, 5.76], "Ti93": [6.31, 10.17, 0.86], "Ti94": [9.71, 10.83, 0.76], "Ti95": [7.79, 4.27, 7.86], "Ti96": [8.28, 10.4, 9.37], "Ti97": [1.02, 1.02, 4.15], "Ti98": [10.83, 2.95, 5.86], "Ti99": [3.67, 6.63, 8.1], "Ti100": [8.29, 4.05, 4.91], "Ti101": [8.8, 9.2, 4.4], "Ti102": [10.28, 9.87, 6.76], "Ti103": [6.41, 3.74, 2.04], "Ti104": [4.75, 2.9, 8.0], "Cl105": [2.76, 9.04, -0.62]}}]}